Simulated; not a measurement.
{"property": "core-level binding energies and their shifts (XPS)", "surface": "Si(100)-(2×1), with one H on each dimer atom", "species": "What this step leaves on the surface.", "step": "Ligand exchange on a hydrogen-ended face, on Si(100)-(2×1), with one H on each dimer atom: CoCp(CO)₂ binds at Si–H and loses Cp as CpH", "equation": "Si–H* + CoCp(CO)₂ → Si–Co(CO)₂* + CpH", "notation": "A star marks what is bound to the surface. Cp is cyclopentadienyl and CO is carbonyl.", "molecules": ["CoCp(CO)₂, dicarbonyl(cyclopentadienyl)cobalt", "CpH, cyclopentadiene"], "structure_from": "r²SCAN+rVV10 in our DFT code relaxed it, after a search with a learned potential. In that functional the step's energy is +0.35 eV, where a negative one is downhill. That doesn't show that the step occurs, and the product may have lower forms.", "series": ["Core levels after a step on several surfaces: CoCp(CO)₂ binds at X–H and loses Cp as CpH, changing the surface", "Core levels after a step on Si(100)-(2×1), with one H on each dimer atom: a precursor of Co binds at Si–H and loses Cp as CpH, changing the rest of the precursor"], "slab": "The slab was cut from the bulk crystal, with 7 atomic layers and an H-capped back. The lowest 2 layers and their H are held. Here its cell has 56 Si, 23 H, Co, 2 C and 2 O in all, on 1.18 nm², which makes 0.85 of the added species per nm². This is the flat monohydride, whereas a wafer that was last cleaned in HF is rougher and richer in H.", "definition": "A binding energy is the energy that takes one electron out of that atom's core shell, with the other electrons relaxed and the nuclei held, as in the main line of an X-ray photoelectron spectrum (XPS). It counts from the clean face's vacuum level, with the substrate's own lines held where they are on the clean face, as spectra are aligned in practice. A measured spectrum counts from the sample's Fermi level, and so lies several eV lower, so it's the distances between the lines here, the substrate's included, that compare with one. A shift is this line less the other, so that a positive one is a higher binding energy. Its initial-state part is the change in the depth of the shell's Kohn–Sham level without a hole, and its final-state part is the rest, which is negative where the hole is better screened. Satellites, multiplets and vibrations are left out.", "method": "Plane-wave PAW DFT in VASP 6.6.1, in r²SCAN, HSE06 and PBEsol, all on that one structure, with a cutoff of 450 eV, real-space projectors, Gaussian smearing of 0.05 eV, a shifted 2×2 mesh, and the Coulomb kernel cut off across the vacuum. The PAW files are Si_GW, H, Co, C and O. Each energy is the difference of two self-consistent total energies, with and without the hole (ΔSCF). The hole is spherical and has no spin, and the rest of the core is frozen. The runs have no spin. The electron leaves the slab. Our own classical correction turns the thin slab, with a hole in every cell, into a thick solid with one hole. It treats the hole as a charge in a layered dielectric (after Komsa and Pasquarello, Phys. Rev. Lett. 110, 095505, 2013), whose permittivity is the slab's own answer to a field in r²SCAN. With a hole the bands' fillings are held, with few or no empty bands, so VASP's warnings of too few bands and of their order are expected. The energy is minimised until a step gains under 3 meV, or for at most 16 steps (twice, if those still gain over 30), in PBEsol from the ground state's orbitals, and then in each other functional from the last one's. That aims at the state which grows out of the ground state, though where the hole pulls an empty level down, electrons can drift into it. HSE06 took one point of that mesh, plus r²SCAN's change from there to the whole mesh. Charges are Bader's, from critic2, and count the hole's own. They're only a rough guide to a shift, since a hole makes its atom's basin swell, and the border between two atoms of one element moves easily. So a species' gain of Bader electrons overstates what the hole draws from the slab, most of all where its atom is bonded to the surface. A bond here is a distance within about 0.4 Å of the sum of two covalent radii.", "scale": "The calculation gives only differences, so each functional is made to match one measured line of each element, which no shift depends on: Co 2p3/2 at 778.06 eV from the Fermi level in CoTe₂ (as given by Shelke et al., 2025), with HSE06 made to match r²SCAN on CoCp(CO)2 gas instead; O 1s at 539.9 eV in H2O gas (as given by Ozaki et al., 2016); C 1s at 290.84 eV in CH4 gas (as given by Wang and Chong, 2025); Si 2p3/2 at 107.1 eV in SiH4 gas (our estimate from the 107.3 eV that Ozaki et al., 2016 give for Si 2p, which we take for the doublet's centre). ", "known_errors": "Our lab check was on bare and ended faces of Si, Ge, diamond and SiC, small organic molecules on Si and Ge, and bare III–V faces. r²SCAN missed 31 measured shifts between two lines of one element in one sample by 0.12 eV on average, or 25% of their mean size (HSE06 by 0.12 eV and PBEsol by 0.14 eV), and by 0.6 at most, and had the right sign in 24 of the 25 of 0.2 eV or more. It missed 6 distances between lines of unlike elements by 0.17 eV on average, or 0.06% (HSE06 by 0.16 eV and PBEsol by 0.24 eV), and by 0.3 at most. In a change of those from one species or surface to another it missed by 0.23 eV, or 25% of the changes' mean size. That met our own marks. It had no case like this one, with such a species on this sort of substrate, so these values' errors may be larger. A transition metal's own line in a compound is less sure: r²SCAN missed 6 measured shifts of Ti, Cr, Fe and Co between gases by 0.45 eV on average, or 18% (HSE06 by 0.30 eV). The scale of Co is set in a metallic crystal, and carries over to other materials less well. On such scales r²SCAN's binding energies of gases were off from measurements by -0.1 to +0.1 eV for Sn, -1.2 to -0.3 eV for Ti, -1.1 to -0.3 eV for Cr, +0.3 to +0.4 eV for Fe and +0.2 to +0.9 eV for Co (at most 0.3%), and no other element was tested. A distance between such a line and another element's has that error too, and shifts between like compounds should be surer. On the molecules by which we chose the PAW files, r²SCAN's shifts differed on average from those of all-electron PySCF, whose whole core relaxes, by 0.04 eV for Co (5%; 2 molecules; 0.17 eV in the final-state part alone), 0.03 eV for O (2%; 8 molecules; 0.05 eV in the final-state part alone), 0.05 eV for C (1%; 10 molecules; 0.03 eV in the final-state part alone) and 0.18 eV for Si (7%; 6 molecules; 0.11 eV in the final-state part alone). In tests on a few insulators and semiconductors, a line moved by 0.03 eV on average and 0.16 at most with the holes twice as far apart, at the same coverage (21 holes, in PBEsol); by 0.03 eV on average and 0.10 at most with a thicker slab (9 holes, in PBEsol); by 0.01 eV on average and 0.08 at most with a finer k-mesh (15 holes, in PBEsol); by 0.03 eV on average and 0.13 at most with a cutoff of 600 eV and exact projectors (9 holes, in r²SCAN). No shift of a surface species from a free molecule was checked against measurements, and such a one also has the error of the face's vacuum level. The lines are for this coverage, and include the field of the species in the other cells. In three PBEsol tests outside metals, a quarter of the coverage moved a line by 0.14 to 0.37 eV, or 14 to 27% of the species' change to the vacuum level. A line also depends on its structure: bonds 0.02 Å shorter moved one molecule's Hf 4f by 0.22 eV.", "substrate": {"about": "Its own lines are of a hole on one atom near the clean slab's middle, which is only 4 Å under its outermost atoms, moved by their initial-state shifts to the mean of that element's atoms there.", "binding_energy_eV": {"Si 2p3/2": {"r²SCAN": 103.85, "HSE06": 103.91, "PBEsol": 103.99}}, "standard_deviation_of_those_atoms'_levels_in_r²SCAN_eV": {"Si": 0.17}, "electronic_permittivity_in_the_slab's_middle_in_r²SCAN": 11.6, "change_of_the_vacuum_level_from_the_clean_face's_in_r²SCAN_eV": 0.44}, "lines": [{"line": "Co 2p3/2", "atom": "Co1", "which_is": "Co in C2HCoO2, bonded to H and 2 C, and to 3 Si of the surface", "atoms_like_it_with_itself": 1, "bond_lengths_ang": {"H": [1.61], "C": [1.74, 1.76], "surface Si": [2.25, 2.28, 2.38]}, "height_over_the_clean_face's_outermost_heavy_atom_ang": 1.1, "binding_energy_eV": {"r²SCAN": 784.22, "HSE06": 784.08, "PBEsol": 784.14}, "shifts": [{"from": "free CoCp(CO)2's Co bonded to 7 C", "eV": {"r²SCAN": -2.25, "HSE06": -2.39, "PBEsol": -2.29}, "initial-state_part_in_r²SCAN_eV": 0.18, "final-state_part_in_r²SCAN_eV": -2.43}], "in_r²SCAN": {"bader_charge_without_and_with_the_hole_e": [0.04, 0.02], "species'_gain_of_bader_electrons_with_the_hole": 0.6, "correction_for_the_hole's_images_already_included_eV": 2.49}}, {"line": "O 1s", "atom": "O2", "which_is": "O in C2HCoO2, bonded to C", "atoms_like_it_with_itself": 2, "bond_lengths_ang": {"C": [1.15]}, "height_over_the_clean_face's_outermost_heavy_atom_ang": 3.1, "binding_energy_eV": {"r²SCAN": 537.24, "HSE06": 537.3, "PBEsol": 537.23}, "shifts": [{"from": "free CoCp(CO)2's O bonded to C", "eV": {"r²SCAN": -1.79, "HSE06": -1.8, "PBEsol": -1.85}, "initial-state_part_in_r²SCAN_eV": 0.01, "final-state_part_in_r²SCAN_eV": -1.8}], "in_r²SCAN": {"bader_charge_without_and_with_the_hole_e": [-1.16, -0.69], "species'_gain_of_bader_electrons_with_the_hole": 0.53, "correction_for_the_hole's_images_already_included_eV": 2.68}}, {"line": "C 1s", "atom": "C3", "which_is": "C in C2HCoO2, bonded to O and Co", "atoms_like_it_with_itself": 2, "bond_lengths_ang": {"O": [1.15], "Co": [1.76]}, "height_over_the_clean_face's_outermost_heavy_atom_ang": 1.8, "doubt": "Its energy was slow to settle, probably as electrons drifted into a level that the hole pulls down. So every functional's value may include some or all of that transfer, and a measured line may be split, or lie higher. ", "binding_energy_eV": {"r²SCAN": 290.87, "HSE06": 291.33, "PBEsol": 290.84}, "shifts": [{"from": "free CoCp(CO)2's C bonded to O and Co", "eV": {"r²SCAN": -1.96, "HSE06": -1.9, "PBEsol": -2.02}, "initial-state_part_in_r²SCAN_eV": -0.04, "final-state_part_in_r²SCAN_eV": -1.92}], "in_r²SCAN": {"bader_charge_without_and_with_the_hole_e": [0.94, 0.39], "species'_gain_of_bader_electrons_with_the_hole": 0.58, "range_of_the_like_atoms'_initial-state_shifts_from_this_one_eV": [0.0, 0.09], "correction_for_the_hole's_images_already_included_eV": 2.54}}, {"line": "Si 2p3/2", "atom": "Si4", "which_is": "surface Si bonded to H and 3 Si, and to Co of the species", "atoms_like_it_with_itself": 1, "bond_lengths_ang": {"H": [1.67], "Si": [2.36, 2.36, 2.38], "species Co": [2.28]}, "height_over_the_clean_face's_outermost_heavy_atom_ang": -0.1, "binding_energy_eV": {"r²SCAN": 104.37, "HSE06": 104.48, "PBEsol": 104.43}, "shifts": [{"from": "the substrate's own line", "eV": {"r²SCAN": 0.52, "HSE06": 0.57, "PBEsol": 0.44}, "initial-state_part_in_r²SCAN_eV": 0.47, "final-state_part_in_r²SCAN_eV": 0.05}], "in_r²SCAN": {"bader_charge_without_and_with_the_hole_e": [0.48, -0.89], "correction_for_the_hole's_images_already_included_eV": 2.36}}, {"line": "Si 2p3/2", "atom": "Si5", "which_is": "surface Si bonded to 4 Si, and to Co of the species", "atoms_like_it_with_itself": 1, "bond_lengths_ang": {"Si": [2.35, 2.36, 2.36, 2.36], "species Co": [2.38]}, "height_over_the_clean_face's_outermost_heavy_atom_ang": -1.3, "binding_energy_eV": {"r²SCAN": 103.88, "HSE06": 103.92, "PBEsol": 104.02}, "shifts": [{"from": "the substrate's own line", "eV": {"r²SCAN": 0.03, "HSE06": 0.01, "PBEsol": 0.03}, "initial-state_part_in_r²SCAN_eV": -0.02, "final-state_part_in_r²SCAN_eV": 0.05}], "in_r²SCAN": {"bader_charge_without_and_with_the_hole_e": [-0.14, -1.42], "correction_for_the_hole's_images_already_included_eV": 2.34}}, {"line": "Si 2p3/2", "atom": "Si6", "which_is": "surface Si bonded to 3 Si, and to Co of the species", "atoms_like_it_with_itself": 1, "bond_lengths_ang": {"Si": [2.36, 2.38, 2.4], "species Co": [2.25]}, "height_over_the_clean_face's_outermost_heavy_atom_ang": 0.0, "binding_energy_eV": {"r²SCAN": 104.06, "HSE06": 104.1, "PBEsol": 104.23}, "shifts": [{"from": "the substrate's own line", "eV": {"r²SCAN": 0.21, "HSE06": 0.19, "PBEsol": 0.24}, "initial-state_part_in_r²SCAN_eV": 0.33, "final-state_part_in_r²SCAN_eV": -0.12}], "in_r²SCAN": {"bader_charge_without_and_with_the_hole_e": [0.21, -1.02], "correction_for_the_hole's_images_already_included_eV": 2.37}}], "agreement_of_the_functionals": {"shifts_whose_sign_they_agree_on": 5, "shifts_whose_sign_they_disagree_on": 0, "other_shifts_within_0.1_eV_of_zero_in_one_or_more": 1, "their_mean_span": "0.09 eV, or 8% of the shifts' mean size"}, "clean_face's_top_atoms'_binding_energies_in_r²SCAN_eV": ["Si bonded to H and 3 Si, 0.0 Å deep: 104.12", "Si bonded to 4 Si, 1.2 Å deep: 103.87"], "structure": {"about": "In Å, with z along the outward normal. The atoms with lines are numbered, and the rest of the species and the slab's nearest atoms follow.", "cell_ang": [[10.872, 0.0, 0.0], [0.0, 10.872, 0.0], [0.0, 0.0, 23.0]], "atoms": ["Co1 0.00 0.00 0.00", "O2 1.15 -1.67 2.05", "C3 -1.34 0.90 0.71", "Si4 1.80 0.79 -1.16", "Si5 -0.06 0.03 -2.38", "Si6 -0.81 -1.80 -1.08", "H 1.01 1.23 0.25", "O -2.11 1.46 1.35", "C 0.71 -1.04 1.20", "Si -1.49 1.45 -3.59", "Si 1.29 -1.32 -3.76", "Si 2.67 2.69 -2.26", "Si -2.71 -2.69 -2.21", "Si 3.55 -0.82 -1.09", "Si 0.79 -3.59 -1.09", "H 6.48 1.54 0.32", "H 1.16 -3.97 0.30", "H -1.56 4.27 0.33", "H 3.89 -1.15 0.33", "Si 3.97 1.42 -3.77", "Si -1.45 -3.99 -3.75", "Si 6.17 1.93 -1.08"]}, "run_times": ["the ground state of a slab in VASP, in PBEsol and then r²SCAN, with its answer to a field (84 atoms): 546 s on 16 vCPUs (AMD EPYC).", "the ground state of a slab in VASP, in PBEsol and then r²SCAN and then HSE06 (84 atoms): 522 s on 16 vCPUs (Intel Xeon).", "a core hole of a slab in VASP, in PBEsol and then r²SCAN, 6 runs (84 atoms): 263 to 445 s each on 16 vCPUs (AMD EPYC, Intel Xeon).", "a core hole of a slab in VASP, in PBEsol and then r²SCAN and then HSE06, 6 runs (84 atoms): 332 to 503 s each on 16 vCPUs (AMD EPYC, Intel Xeon)."]}